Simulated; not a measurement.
{"formula": "SrSc2(SeO3)4", "space_group": "P-1", "property": "point defect", "of": {"defect": "N on O's site", "site": ["O", "2i", 0.2837, 0.0168, 0.6795]}, "method": {"name": "r²SCAN supercell at one k-point, searched from several starting structures in PBEsol, corrected for its size, and set against HSE06's band edges", "program": "VASP 6.6.1, with our DFT code for the band edges and the permittivity, and pydefect 0.10.1 for the correction", "known_error": "Twenty-four acceptors' levels were 0.26 eV from measured ones on average, and mostly too deep; formation energies were 0.5 eV off for Schottky and Frenkel pairs, nearly all in halides, and a like calculation of neutral oxygen vacancies was 0.8 eV off."}, "notes": ["The remaining notes are on the crystal's structure and ground state.", "The gap in r²SCAN is typically 20 to 30% too narrow, by our tests."], "caution": "Some of these results are doubtful; see the notes after them.", "structure": {"cell": {"a": 5.323, "b": 7.026, "c": 7.769, "alpha": 85.86, "beta": 89.14, "gamma": 84.6}, "sites": [["Sr", "1a", 0, 0, 0], ["Sc", "1b", 0, 0, 0.5], ["Sc", "1e", 0.5, 0.5, 0], ["Se", "2i", 0.0111, 0.5472, 0.7337], ["Se", "2i", 0.478, 0.1924, 0.6921], ["O", "2i", 0.023, 0.7098, 0.5642], ["O", "2i", 0.1489, 0.6528, 0.8983], ["O", "2i", 0.2365, 0.9385, 0.2835], ["O", "2i", 0.2837, 0.0168, 0.6795], ["O", "2i", 0.3016, 0.4285, 0.2198], ["O", "2i", 0.4161, 0.2388, 0.9029]], "relaxed_in": "r²SCAN", "starting_structure": "a guess, made by putting other elements into another crystal's structure, and relaxing or resizing it with learned potentials"}, "values": {"host_band_gap_eV": 5.63, "stable_charges": null, "transition_levels": [{"charges": "+3/+2", "above_valence_band_eV": 1.27, "below_conduction_band_eV": 4.36}, {"charges": "+2/+1", "above_valence_band_eV": null, "below_conduction_band_eV": null}, {"charges": "+1/0", "above_valence_band_eV": null, "below_conduction_band_eV": null}, {"charges": "0/-1", "above_valence_band_eV": 1.82, "below_conduction_band_eV": 3.8}], "formation_energy_with_fermi_level_at_valence_band_top_eV": {"+3": -0.1, "+2": 1.17, "+1": null, "0": 4.48, "-1": 6.3}, "formation_energy_with_fermi_level_in_mid_gap_eV": 3.49, "growth_for_these_energies": {"favours_the_defect": "most", "chemical_potentials_from_elements_at_0_K_eV": {"N": -1.03, "O": -1.28}, "in_equilibrium_with": ["N₂ gas at 1000 K and 1 bar", "elemental Se", "solid Sc₂(SeO₃)₃ from the Materials Project", "solid Sc₂O₂(SeO₃) from OQMD"]}, "unpaired_electrons": {"+3": 0, "+2": 1, "+1": 0, "0": 1, "-1": 0}, "capture_of_a_carrier": {"charge_before": 0, "captures": "electron", "zero_phonon_line_eV": 3.8, "relaxation_energy_eV": 1.18, "mean_phonon_energy_meV": 56, "huang_rhys_factor": null, "classical_barrier_to_nonradiative_capture_eV": 1.45, "emission_peak_if_radiative_eV": 2.62, "emission_width_at_300_K_eV": 0.68}}, "ground_state": {"method": "r²SCAN", "program": "our DFT code", "energy_above_hull_meV_per_atom": 2, "magnetic_order": "none"}, "notes_on_the_results": {"notes": ["Charges from +3 to −1 were calculated, in a supercell of 76 atoms whose images lie 10.6 Å apart. There, at one mean-value k-point, away from Γ, VASP relaxed 19 defect structures with PBEsol, and then, with r²SCAN, the best at each charge that the defect held. A relaxation stops, often at its first step in the second functional, once it is predicted to gain under 4 meV more in the first or 8 meV in the second, and that gain is counted. One that runs out of steps may have up to 50 meV left. The size correction (after Kumagai and Oba) uses a static permittivity of 9 to 46 by axis. Of three sites it is on the one that is lowest at a charge of −1, by 0.08 and 0.19 eV in PBEsol. Its other charges were started only there, and on another site its levels may differ. Of the six sites that O has, only three were calculated.", "Aligned by the mean electrostatic potential, HSE06's valence-band top lies 0.58 eV below r²SCAN's, and its conduction-band bottom 0.51 eV above r²SCAN's, whose gap is 4.54 eV with the supercell's settings. Unless it is said below, a deep level stays put while those edges move, so its depth changes by that edge's shift.", "At a charge of −1, it has 1 Se at 1.68 Å and 1 Sc at 2.03 Å, where O had 1 Se at 1.69 Å and 1 Sc at 2.09 Å. At a charge of 0, with one unpaired electron and 72% of the atoms' spin on one N, it has 1 Se at 1.71 Å and 1 Sc at 2.14 Å, where O had 1 Se at 1.69 Å and 1 Sc at 2.09 Å. At a charge of +2, with one unpaired electron and 89% of the atoms' spin on one N and one O, it has 1 O at 1.27 Å and 1 Sc at 2.23 Å, where O had 1 Se at 1.69 Å and 1 Sc at 2.09 Å (of which 1 Se is now 2.01 Å away), and lies 0.4 Å off the site, and one O atom has moved 1.8 Å towards the defect's site. At a charge of +3, it has 1 O at 1.18 Å, where O had 1 Se at 1.69 Å and 1 Sc at 2.09 Å (of which 1 Sc is now 2.37 Å away and 1 Se is now 2.13 Å away), and lies 0.3 Å off the site, and one O atom has moved 2.1 Å towards the defect's site.", "At a charge of +1 it or the atoms near it can rearrange, but the best such structure that was found misses being stable by 0.46 eV where it comes nearest: it has 1 O at 1.42 Å, 1 Se at 1.79 Å and 1 Sc at 2.24 Å, where O had 1 Se at 1.69 Å and 1 Sc at 2.09 Å, and lies 0.7 Å off the site, and one O atom has moved 1.0 Å towards the defect's site.", "These energies put the crystal 2 meV per atom above its competing phases of other formulas, which is within the functional's error, so it is taken as level with them, which narrows the chemical potentials' range or fixes them.", "At a charge of 0 the defect can capture an electron from the conduction-band bottom, which frees 3.80 eV. The atoms then move, by 5.8 amu^½ Å in mass-weighted distance, and give 1.18 eV to phonons, so the emission peaks at 2.62 eV. Of that relaxation, 0.47 eV is the correction for the cell's size, mostly for the ions' polarisation beyond it. The motion and its forces are only those within the cell. By the forces that set off that motion, the phonons' mean energy is 56 meV, and so the Huang–Rhys factor is 21. That makes the band 0.61 eV wide at half its height in the cold, and 0.68 eV at 300 K. The two states' parabolas cross 1.4 eV up, which is the classical barrier to capture without light. Any error in HSE06's gap passes into these energies. Stiff modes rule the phonons' mean energy, and far softer ones the atoms' motion, so that Huang–Rhys factor can't be trusted. The electron is taken from its band's edge, though by this method it first traps itself in this crystal, by 1.65 eV, which would lower the zero-phonon line by as much. In our tests in GaN, this method's emission peaks were 0.15 to 0.9 eV too low.", "The closed shell at a charge of +1 came out unstable beside a stable open one, from whose structure it wasn't started. So a lower form or spin of it may have been missed, and its energy and levels aren't settled.", "These numbers aren't settled, and are only for information. The charges that came out stable are +3, +2, 0 and −1. With the Fermi level at the valence-band top, the formation energy came out at 3.28 eV at a charge of +1. Counted from the valence-band top, the runs put the level (+2/0) at 1.66 eV.", "N₂ and O₂ are taken as no richer than at 1000 K and 1 bar, and all else is at 0 K. With the Fermi level less than 0.03 eV above the valence-band top its energy is below zero, so it would form until it had pushed the Fermi level back.", "Only the nearest neighbours are listed, so longer bonds may be left out. HSE06 often makes so wide a gap too narrow, by a few tenths of an eV or, in the widest, by over 2 eV, so levels may lie further from one edge or both than is given, and one just inside the true gap may be missed. The edges' error also passes into the formation energies of charged states, and of those with a shallow or localised carrier."]}, "run_times": {"this_property": ["Our DFT code, r²SCAN single point (19 atoms, 36 k-points): 10 s on 4 vCPUs (Intel Xeon).", "Our DFT code, HSE06 single point with band energies (19 atoms, 24 k-points, bands at 4 k-points): 1.9 min on 16 vCPUs (AMD EPYC).", "Our DFT code, r²SCAN single point with band energies (19 atoms, 64 k-points, bands at 4 k-points): 9 s on 16 vCPUs (AMD EPYC).", "Our DFT code, r²SCAN DFPT Γ-point phonons, permittivity and Born charges with their ground state (19 atoms, 36 k-points, further k-points of its own for the field's response): 46 s on 16 vCPUs (AMD EPYC).", "pydefect, finite-size charge corrections, 22 runs: 2 to 5 s each on 4 vCPUs, summing to 75 s.", "Its runs, timed or not, include those on the perfect crystal, and any on an element, but not those behind its hull of competing phases."]}}